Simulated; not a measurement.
{"formula": "Mg2V2O7", "space_group": "P2_1/c", "property": "point defect", "of": {"defect": "V on Mg's site", "site": ["Mg", "4e", 0.1469, 0.1215, 0.4637]}, "method": {"name": "DD-RSH-CAM supercell at one k-point, with the atoms held where r²SCAN left them after a search in PBEsol, and corrected for its size", "program": "VASP 6.6.1, with our DFT code for the band gap and the permittivities, and pydefect 0.10.1 for the correction"}, "notes": ["Only the nearest neighbours are listed, so longer bonds may be left out.", "The remaining notes are on the crystal's structure and ground state.", "In our tests on thirteen oxides of pentavalent V, the gap in r²SCAN was from 13% narrower than the measured one to 30% wider, and more often wider."], "caution": "Some of these results are doubtful; see the notes after them.", "values": {"host_band_gap_eV": 6.67, "stable_charges": null, "transition_levels": [{"charges": "+3/+2", "above_valence_band_eV": null, "below_conduction_band_eV": null}, {"charges": "+2/+1", "above_valence_band_eV": null, "below_conduction_band_eV": null}, {"charges": "+1/0", "above_valence_band_eV": null, "below_conduction_band_eV": null}, {"charges": "0/-1", "above_valence_band_eV": null, "below_conduction_band_eV": null}, {"charges": "-1/-2", "above_valence_band_eV": null, "below_conduction_band_eV": null}]}, "structure": {"cell": {"a": 6.602, "b": 8.388, "c": 9.457, "beta": 100.71}, "sites": [["Mg", "4e", 0.1469, 0.1215, 0.4637], ["Mg", "4e", 0.3077, 0.1105, 0.1811], ["V", "4e", 0.1931, 0.02, 0.8143], ["V", "4e", 0.3595, 0.7419, 0.0308], ["O", "4e", 0.0288, 0.0781, 0.2472], ["O", "4e", 0.149, 0.6216, 0.9956], ["O", "4e", 0.1718, 0.1309, 0.9598], ["O", "4e", 0.2519, 0.1406, 0.6845], ["O", "4e", 0.3226, 0.6278, 0.652], ["O", "4e", 0.3917, 0.6297, 0.3767], ["O", "4e", 0.4295, 0.1307, 0.399]], "relaxed_in": "r²SCAN", "starting_structure": "a measured one from the Crystallography Open Database"}, "ground_state": {"method": "r²SCAN", "program": "our DFT code", "energy_above_hull_meV_per_atom": 0, "magnetic_order": "none"}, "notes_on_the_results": {"notes": ["Charges from +3 to −3 were calculated, in a supercell of 88 atoms whose images lie 10.5 Å apart. There, at one mean-value k-point, away from Γ, VASP relaxed 38 defect structures with PBEsol, and then, with r²SCAN, the best at each charge that the defect held. A relaxation stops, often at its first step in the second functional, once it is predicted to gain under 4 meV more in the first or 8 meV in the second, and that gain is counted. One that runs out of steps may have up to 50 meV left. The size correction (after Kumagai and Oba) uses a static permittivity of 7.2 to 9.2 by axis. Of two sites it is on the one that is lowest at a charge of +3, by 0.24 eV in PBEsol. Its other charges were started only there, and on another site its levels may differ.", "VASP then ran DD-RSH-CAM on seven of the defect's structures and on the perfect cell, with the atoms held. Those are the states that were stable in r²SCAN or might become so, with any other spin that lay lowest in PBEsol but that neither of the two could hold, and the hybrid hasn't tested any other charge. The valence-band top is the perfect cell's highest level, moved by r²SCAN's step from its k-point to the true top, and the gap of 6.7 eV is DD-RSH-CAM's by our DFT code. DD-RSH-CAM's share of exact exchange falls from 100% at short range to 28% at long range, which is the inverse of the crystal's electronic permittivity, and is half way between at 0.3 Å. Where a band edge is made of d levels whose shell isn't full, DD-RSH-CAM's gap can be far too wide: by 1 to 3 eV in the monoxides from MnO to NiO (Liu et al., 2020, J. Phys.: Condens. Matter 32, 015502). In our tests it is 0.7 eV too wide in TiO₂, whose shell is empty, and in LiCoO₂, whose cobalt has no moment, it is 6.5 eV where HSE06 gives 4.2.", "A charge of −3 isn't counted, since its last carriers may belong to the host, and stay near the defect only in so small a cell. But it may be a real state of the defect.", "As the Fermi level rises through the gap, the defect's charge seems to go from +3 to +2, then +1, then 0, then −1, then −2, then −3. (+3/+2) isn't settled, and came out 0.05 eV above the valence-band top and 6.62 eV below the conduction-band bottom. (+2/+1) isn't settled, and came out 2.09 eV above the valence-band top and 4.58 eV below the conduction-band bottom. (+1/0) isn't settled, and came out 3.85 eV above the valence-band top and 2.82 eV below the conduction-band bottom. (0/−1) isn't settled, and came out 3.85 eV above the valence-band top and 2.82 eV below the conduction-band bottom. (−1/−2) isn't settled, and came out 4.06 eV above the valence-band top and 2.61 eV below the conduction-band bottom. (−2/−3) isn't settled, and came out 5.91 eV above the valence-band top and 0.76 eV below the conduction-band bottom.", "Counting from the valence-band top, the study from r²SCAN's energies, in HSE06's gap of 4.8 eV, has (+3/+2) at 0.87 eV; (+2/+1) at 1.93 eV; (+1/0) at 3.18 eV; (0/−1) at 4.16 eV; (−1/−2) at 4.53 eV. That puts (+3/+2) 3.92 eV, (+2/+1) 2.86 eV, (+1/0) 1.60 eV, (0/−1) 0.62 eV and (−1/−2) 0.25 eV below HSE06's conduction-band bottom.", "At a charge of +3, it has 6 O at 1.86 to 1.91 Å, where Mg had 6 O at 2.07 Å. At a charge of +2, with one unpaired electron and 90% of the atoms' spin on one V, it has 6 O at 1.89 to 1.99 Å, where Mg had 6 O at 2.07 Å. At a charge of +1, with two unpaired electrons and 92% of the atoms' spin on one V, it has 6 O at 1.95 to 2.03 Å, where Mg had 6 O at 2.07 Å. At a charge of 0, with three unpaired electrons and 95% of the atoms' spin on two V, it has 6 O at 1.98 to 2.04 Å, where Mg had 6 O at 2.07 Å. At a charge of −1, with four unpaired electrons and 96% of the atoms' spin on three V, it has 6 O at 1.99 to 2.06 Å, where Mg had 6 O at 2.07 Å.", "At a charge of 0, DD-RSH-CAM leaves a force of 4.6 eV/Å, net of any in the perfect cell, on an atom, so that state might gain up to some tenths of an eV by relaxing.", "At a charge of −3 at least one starting structure didn't settle, or rearranged the whole cell, and is left out. Where V has a partly filled d or f shell, its levels are less sure, since its structures and spins come from semilocal functionals, and a hybrid too can misplace such a shell. At a charge of −3 the host's own atoms have taken moments in the hybrid, which the runs without spin lack. That can make it far too stable, so these levels and energies can't be trusted. That near the valence-band top, and at so high a charge, (+3/+2) may not lie in the gap at all, given the error of the correction for the cell's size.", "In r²SCAN another spin lay about as low at a charge of −1. The hybrid may not have been run with that spin, so such a charge may be more stable than it seems here."], "on_the_method": {"known_error": "This sort of defect wasn't checked systematically, but donors' levels deeper than 0.1 eV were 0.4 eV from measured ones on average, and anion vacancies' 0.2 eV."}}, "run_times": {"this_property": ["Our DFT code, r²SCAN DFPT permittivity and Born charges with their ground state (44 atoms, 24 k-points, further k-points of its own for the field's response): 33 s on 16 vCPUs (AMD EPYC).", "Our DFT code, RPA@r²SCAN dielectric matrix at one q-point with its ground state (44 atoms, 2 k-points, 2,147 empty bands, 100 eV screening cutoff): 2.6 min on 16 vCPUs (AMD EPYC).", "Our DFT code, DD-RSH-CAM single point (44 atoms, 12 k-points): 3.4 min on 16 vCPUs (AMD EPYC).", "Our DFT code, DD-RSH-CAM's screened stand-in single point with band energies (44 atoms, 12 k-points, bands at 3 k-points): 4.7 min on 16 vCPUs (AMD EPYC).", "Our DFT code, r²SCAN single point (44 atoms, 24 k-points): 8 s on 16 vCPUs (AMD EPYC).", "Our DFT code, HSE06 single point with band energies (44 atoms, 12 k-points, bands at 3 k-points): 3.8 min on 16 vCPUs (AMD EPYC).", "Our DFT code, r²SCAN single point with band energies (44 atoms, 36 k-points, bands at 4 k-points): 12 s on 16 vCPUs (AMD EPYC).", "Our DFT code, r²SCAN DFPT Γ-point phonons, permittivity and Born charges with their ground state (44 atoms, 24 k-points, further k-points of its own for the field's response): 3.5 min on 16 vCPUs (AMD EPYC).", "pydefect, finite-size charge corrections, 49 runs: 2 to 3 s each on 4 vCPUs, summing to 1.8 min.", "Its runs, timed or not, include those on the perfect crystal, and the semilocal search for the defect's structures."]}}